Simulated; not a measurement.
{"formula": "TaMnCoGa", "space_group": "F-43m", "property": "band gap", "method": {"name": "HSE06, without phonons or spin–orbit coupling, but for the values that name the coupling", "program": "dft", "known_error": "In our tests on eight compounds of Cr, Fe, Co or Ni without moments, HSE06's gap was always wider than the measured one, by 0.5 to 2.3 eV, about as much as it lay above plain r²SCAN's."}, "notes": ["The change that spin–orbit coupling makes to the gap is from HSE06 made self-consistent with it.", "The remaining notes are on the crystal's structure and ground state.", "r²SCAN puts the magnetic metals Cr, Fe and Co too low in energy beside many of their compounds, so one that has been made can seem unstable, most of all where that element is among its competing phases."], "structure": {"cell": {"a": 5.894}, "sites": [["Ta", "4a", 0, 0, 0], ["Mn", "4c", 0.25, 0.25, 0.25], ["Co", "4d", 0.75, 0.75, 0.75], ["Ga", "4b", 0.5, 0.5, 0.5]], "relaxed_in": "r²SCAN", "starting_structure": "a calculated one from the Open Quantum Materials Database"}, "values": {"band_gap_eV": 1.13, "gap_type": "indirect", "valence_top_at": "Γ", "conduction_bottom_at": "X", "least_direct_gap_eV": 1.42, "least_direct_gap_at": "Γ", "band_gap_with_spin_orbit_eV": 1.01, "least_direct_gap_with_spin_orbit_eV": 1.31}, "ground_state": {"method": "r²SCAN", "program": "dft", "energy_above_hull_meV_per_atom": 139, "band_gap_eV": 0.19, "band_gap_with_spin_orbit_eV": 0.14, "magnetic_order": "none"}, "notes_on_the_results": {"notes": ["The coupling changes the ground state's gap, and its direct gaps on average, by so little that the bands are taken not to be inverted by it."]}, "run_times": {"this_property": ["HSE06 single point with band energies (4 atoms, 7×7×7 k-mesh, bands at 2 k-points): 16 s on 16 vCPUs (AMD EPYC).", "HSE06+SOC single point with band energies (4 atoms, 7×7×7 k-mesh, bands at 1 k-point): 2.7 min on 16 vCPUs (AMD EPYC).", "Together these used 48 vCPU-minutes."]}}